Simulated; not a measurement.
{"formula": "Rb4SiO4", "space_group": "C2/c", "property": "Bader charges", "method": {"name": "r²SCAN, with Bader's analysis of the density", "program": "our DFT code", "known_error": "In our tests on over 100 crystals, our DFT code's and VASP's mean charges of an element differed by 0.01 e in the median, and by about 0.3 e at most, in perchlorates, where our DFT code's match a calculation with all the electrons."}, "notes": ["A Bader charge is not an oxidation state: in a salt it's usually smaller, and in an alloy it also counts how the atoms share the space.", "Our own script averages the atoms' charges, and gives any maximum of the density on a bond between two like atoms of a non-metal or metalloid to those atoms.", "The remaining notes are on the crystal's structure and ground state.", "The gap in r²SCAN is typically 20 to 30% too narrow, by our tests."], "values": {"mean_charges_e": {"Rb": 0.83, "Si": 3.27, "O": -1.65}, "mean_basin_volumes_Å3": {"Rb": 25.9, "Si": 3.0, "O": 18.4}}, "structure": {"cell": {"a": 6.74, "b": 12.029, "c": 9.265, "beta": 106.03}, "sites": [["Rb", "8f", 0.1271, 0.1119, 0.4501], ["Rb", "8f", 0.2041, 0.3615, 0.1358], ["Si", "4e", 0, 0.6338, 0.25], ["O", "8f", 0.0597, 0.2832, 0.6254], ["O", "8f", 0.2014, 0.4445, 0.8326]], "relaxed_in": "r²SCAN", "starting_structure": "a calculated one from the Alexandria database"}, "ground_state": {"method": "r²SCAN", "program": "our DFT code", "energy_above_hull_meV_per_atom": 0, "magnetic_order": "none"}, "run_times": {"this_property": ["Our DFT code, r²SCAN single point with Bader charges (18 atoms, 120 k-points): 11 s on 16 vCPUs (AMD EPYC)."]}}